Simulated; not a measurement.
{"formula": "La4InGe", "space_group": "C2/c", "property": "altermagnetism and spin splitting", "method": {"name": "r²SCAN", "program": "dft", "known_error": "Its classing of a given order agreed with a second analysis for all 137 antiferromagnets in our tests, so it is as sure as the calculated order and structure."}, "notes": ["The remaining notes are on the crystal's structure and ground state.", "r²SCAN can give a metal moments that are too large, or that the real one lacks, and can choose the wrong order."], "caution": "The crystal's structure or ground state is in some doubt; see the notes after the results.", "values": {"is_altermagnet": false, "largest_spin_moment_within_a_sphere_μB": 0.18, "best_other_order_less_best_altermagnet_meV_per_magnetic_atom": -5.1}, "structure": {"cell": {"a": 9.128, "b": 13.91, "c": 6.552, "beta": 109.2}, "sites": [["La", "8f", 0.1094, 0.1826, 0.0605], ["La", "8f", 0.2069, 0.4193, 0.3829], ["In", "4e", 0, 0.6197, 0.25], ["Ge", "4e", 0, 0.9972, 0.25]], "relaxed_in": "r²SCAN", "starting_structure": "a calculated one from the Alexandria database"}, "ground_state": {"method": "r²SCAN", "program": "dft", "energy_above_hull_meV_per_atom": 79, "magnetic_order": "antiferromagnetic", "kind_of_order_is_decided_in_this_method": false}, "notes_on_the_results": {"notes": ["In the calculated order, spins are opposed in all of the La1–La1 pairs at 3.47 Å and in none at 3.66 Å. An element's sites are numbered as they come in the structure. The real crystal's pattern can be another.", "It isn't an altermagnet, since a translation takes one spin's atoms to the other's, which makes the two spins' bands the same at every k-point. Of the orders that were searched, the best altermagnet lies 5.1 meV per magnetic atom higher. That compares the best order of each sort on the structure and k-points of the search's rougher runs, and so leaves out what each gains by relaxing.", "The remaining notes are on the crystal's structure and ground state.", "The magnetic order is undecided, since the lowest states are too close to rank with confidence."]}}